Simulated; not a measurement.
{"formula": "YTa2Co9", "space_group": "R-3m", "property": "relaxed structure and formation energy", "method": {"name": "r²SCAN", "program": "dft", "known_error": "On magnetic metals in our tests, it missed measured formation enthalpies by 0.08 eV per atom and volumes by 2% on average. Its competing phases and elements may have used any of our builds. Put on one zero, their energies agreed within 0.13 meV per atom in nine of ten, but about one magnetic run in fifty ended in another state."}, "notes": ["A learned potential took the relaxation's first steps, and DFT finished it. No distortion of lower symmetry was looked for, except any that an order of spins or orbitals brings, so the crystal may be unstable against one.", "The values with spin–orbit coupling rest on a further run, with no atom moved and the spins started along c. All the others leave it out.", "The hull is built from a list of measured and predicted phases of these elements, in the same method. Most of those were relaxed by a learned potential and then loosely by DFT, which in a few left the potential's cell as it was.", "In our tests the cohesive energies of 22 transition metals missed by 0.4 eV per atom on average, and a compound carries its elements' errors in proportion.", "The states at the Fermi level are averaged over about 0.1 eV.", "A label such as Co1 counts that element's sites, in the structure's order.", "The formation energy is relative to hcp Y (ferromagnetic in r²SCAN, unlike the real metal; the moments lower that metal by about 40 meV per Y atom), bcc Ta and ferromagnetic fcc Co (lower in r²SCAN than its usual form).", "Our list of phases has no other structure of this formula, so none was compared.", "r²SCAN puts the magnetic metals Cr, Fe and Co too low in energy beside many of their compounds, so one that has been made can seem unstable, most of all where that element is among its competing phases. In our tests, the formation energies of CoSb, Co₂P, Zr₂Co, HfCo₂, FeGe, FeSi and Cr₃Si lay about 0.1 to 0.2 eV per atom above measured ones, but those of Pt's alloys with Cr or Fe (CrPt₃, FePt, FePt₃ and Fe₃Pt) lay about as far below.", "r²SCAN can give a metal moments that are too large, or that the real one lacks, and can choose the wrong order."], "values": {"formation_energy_eV_per_atom": -0.063, "energy_above_hull_meV_per_atom": 58, "cohesive_energy_eV_per_atom": 5.28, "band_gap_eV": 0.0, "states_at_fermi_level_per_eV_per_atom": 1.1, "unenhanced_sommerfeld_coefficient_mJ_per_K2_per_mol_of_atoms": 2.6, "density_g_per_cm3": 10.33, "volume_Å3_per_atom": 13.14, "magnetic_order": "ferromagnetic", "kind_of_order_is_decided_in_this_method": true, "net_moment_μB_per_formula_unit": 13.85, "formation_energy_with_spin_orbit_eV_per_atom": -0.066, "band_gap_with_spin_orbit_eV": 0.0, "states_at_fermi_level_with_spin_orbit_per_eV_per_atom": 1.13, "dimensions_of_bonding": 3, "is_polar": false, "nearest_neighbours_Å": {"Co–Co": 2.37, "Y–Co": 2.78, "Ta–Co": 2.79}, "neighbours": {"Y": "18 Co (6 at 2.78 and 12 at 3.14 Å) and 2 Ta at 3.41 Å", "Ta": "12 Co (6 at 2.79, 3 at 2.80 and 3 at 2.83 Å), 3 Ta at 2.96 Å and 1 Y at 3.41 Å", "Co1": "6 Co at 2.37 Å and 6 Ta at 2.83 Å [icosahedron]", "Co2": "9 Co (3 at 2.43, 3 at 2.46 and 3 at 2.78 Å) and 3 Y at 2.78 Å", "Co3": "7 Co at 2.37 to 2.46 Å, 3 Ta (2 at 2.79 and 1 at 2.80 Å) and 2 Y at 3.14 Å [icosahedron]"}, "lowest_mixture_of_other_formulas": [{"formula": "YCo11", "space_group": "I4_1/amd", "share_of_atoms": 0.52, "formation_energy_eV_per_atom": -0.06, "structure_is_from": "our own calculations"}, {"formula": "TaCo", "space_group": "Pm-3m", "share_of_atoms": 0.333, "formation_energy_eV_per_atom": -0.207, "structure_is_from": "the Materials Project"}, {"formula": "Y3Co8", "space_group": "Im-3m", "share_of_atoms": 0.147, "formation_energy_eV_per_atom": -0.14, "structure_is_by_analogy": true}], "energy_above_that_mixture_meV_per_atom": 58}, "structure": {"cell": {"a": 4.815, "c": 23.563}, "sites": [["Y", "3a", 0, 0, 0], ["Ta", "6c", 0, 0, 0.1448], ["Co", "3b", 0, 0, 0.5], ["Co", "6c", 0, 0, 0.333], ["Co", "18h", 0.1654, 0.8346, 0.248]], "relaxed_in": "r²SCAN", "before_relaxation": {"source": "a calculated one from the Alexandria database", "space_group": "R-3m", "cell": {"a": 4.812, "c": 23.401}, "sites": [["Y", "3a", 0, 0, 0], ["Ta", "6c", 0, 0, 0.1411], ["Co", "3b", 0, 0, 0.5], ["Co", "6c", 0, 0, 0.3356], ["Co", "18h", 0.1632, 0.8368, 0.2469]]}}, "run_times": {"relaxation_and_ground_state": ["The learned potential PET-OMat, first guess at the structure, which DFT may not use (12 atoms): 7 s on 4 vCPUs (Intel Xeon).", "r²SCAN single point, 9 runs (12 atoms): from 14 s (256 k-points, light settings) to 43 s (256 k-points, spin-polarised, light settings) on 4 vCPUs (Intel Xeon), summing to 4.6 min.", "r²SCAN single point, 7 runs (spin-polarised): from 11 s (12 atoms, 256 k-points, light settings) to 29 s (24 atoms, 128 k-points, light settings) on 16 vCPUs (AMD EPYC), summing to 2.0 min.", "r²SCAN relaxation, 3 runs (12 atoms, 256 k-points, spin-polarised): from 15 s (8 steps) to 34 s (6 steps) on 16 vCPUs, summing to 72 s.", "r²SCAN single point with band energies (12 atoms, 500 k-points, bands at 154 k-points, spin-polarised): 25 s on 16 vCPUs (AMD EPYC).", "r²SCAN single point with density of states (12 atoms, 108 k-points, 864-point k-mesh for the density of states, spin-polarised): 31 s on 16 vCPUs (Intel Xeon).", "r²SCAN+SOC single point with density of states (12 atoms, 108 k-points, 864-point k-mesh for the density of states): 32 s on 16 vCPUs (AMD EPYC).", "Together these used 94 vCPU-minutes."]}}